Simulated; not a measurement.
{"series": "Wet etching of SiH–O at a corner of the cage Si₄O₆, whose other corners bear H, with 3 further water molecules", "what_changes": "the etchant", "about": "These values are gathered from the members' own records, and the series may have further members that aren't given here. A pair of members is compared in the methods that have both. The methods disagree on it if two put it in opposite orders, each by more than any stated margin, and it's otherwise too close to tell if one is within that margin. Signs are counted likewise. A percentage is null where the mean size is within the margin. Agreement between methods doesn't show that they're right.", "quantities": [{"quantity": "the free-energy barrier at 25 °C, in kJ/mol, as the largest rise from the separate reactants, their complex or an intermediate", "methods_and_checks": ["Each cluster is a free molecule, whose name gives the bond that breaks after a dash, or as atoms 1 and 2 of its SMILES, and one step's rate isn't a film's etch rate. The functionals' values are def2-TZVPD single points by PySCF 2.15.1, in SMD water unless another continuum is named, on B3LYP-D4's structures, which a learned potential proposed, and with B3LYP-D4's vibrations. Any CCSD(T) is Psi4 1.11's DLPNO, with MP2's correction to the basis limit and ωB97M-V's solvation. The separate reactants are the cluster alone, and the etchant with its waters, each at 1 mol/L but for water, which is pure. Every method's barrier is along the path whose top is the lowest found by ωB97M-V, though it may start from a minimum beside that path, and every method's highest free energy is on that same path, which needn't be the lowest by the other methods. These calculations missed their check against measurements. ωB97M-V's barriers are 13 kJ/mol (17%) off on average for molecules in water, and order 49 of 53 clearly different pairs rightly, but its differences are about as far off as the measured ones are large. Against films' etch rates it's 27 kJ/mol (30%) off for Si, Ge and their compounds, and 44 (54%) too low for metals' oxides. It orders only 24 of 35 clear pairs of films rightly, and wrongly makes nitride faster than silica in dilute HF, and Ge slower than Si in H₂O₂.", {"for": ["OH⁻", "H₃O⁺ (hydrolysis)", "water, helped by H₃PO₄"], "about": "Water's own path also runs in such a bath, so a barrier above water's doesn't mean that this etchant slows the step."}, {"for": ["H₃O⁺ (hydrolysis)"], "about": "H₃O⁺ has to stay beside the bond, and one of its own few waters attacks, so its barrier is probably higher than in a bath. "}, {"for": ["HF with H₃O⁺"], "about": "The etchant's parts start together, and the cost of bringing them together from a dilute bath is left out."}], "members": [{"member": "water", "note": "Associative.", "ωB97M-V": 52.9, "PBE0-D3(BJ)": 46.6, "r²SCAN-D4": 39.2, "LC-ωPBE-D3(BJ)": 49.0, "ωB97M-V in C-PCM": 65.6}, {"member": "OH⁻", "note": "Associative. Its record lists a doubt.", "ωB97M-V": 43.5, "PBE0-D3(BJ)": 44.9, "r²SCAN-D4": 40.2, "LC-ωPBE-D3(BJ)": 47.1, "ωB97M-V in C-PCM": 48.6}, {"member": "H₃O⁺ (hydrolysis)", "note": "Associative.", "PBE0-D3(BJ)": 64.0, "r²SCAN-D4": 62.0, "LC-ωPBE-D3(BJ)": 65.4, "ωB97M-V in C-PCM": 72.6}, {"member": "HF", "note": "Associative.", "ωB97M-V": 38.7, "PBE0-D3(BJ)": 39.1, "r²SCAN-D4": 35.1, "LC-ωPBE-D3(BJ)": 39.9, "ωB97M-V in C-PCM": 42.9}, {"member": "F⁻", "note": "Associative. Its record lists a doubt.", "ωB97M-V": 38.7, "PBE0-D3(BJ)": 39.8, "r²SCAN-D4": 36.1, "LC-ωPBE-D3(BJ)": 40.6, "ωB97M-V in C-PCM": 42.5}, {"member": "HF₂⁻", "note": "Associative. Its record lists a doubt.", "ωB97M-V": 42.3, "PBE0-D3(BJ)": 39.5, "r²SCAN-D4": 36.2, "LC-ωPBE-D3(BJ)": 44.0, "ωB97M-V in C-PCM": 41.6}, {"member": "HF with H₃O⁺", "note": "Associative. Its zero leaves out the coming together of HF and H₃O⁺ from a dilute bath, whose free energy is +21 kJ/mol by ωB97M-V at 1 mol/L, from three waters round each.", "ωB97M-V": 45.3, "PBE0-D3(BJ)": 45.4, "r²SCAN-D4": 41.4, "LC-ωPBE-D3(BJ)": 46.2, "ωB97M-V in C-PCM": 59.7}, {"member": "H₃PO₄", "note": "Associative.", "ωB97M-V": 44.5, "PBE0-D3(BJ)": 37.9, "r²SCAN-D4": 33.1, "LC-ωPBE-D3(BJ)": 37.2, "ωB97M-V in C-PCM": 49.3}, {"member": "water, helped by H₃PO₄", "note": "Associative. Its record lists a doubt.", "ωB97M-V": 55.3, "ωB97M-V in C-PCM": 63.2}]}, {"quantity": "the path's highest free energy above the separate reactants at 25 °C, in kJ/mol", "methods_and_checks": ["Each cluster is a free molecule, whose name gives the bond that breaks after a dash, or as atoms 1 and 2 of its SMILES, and one step's rate isn't a film's etch rate. The functionals' values are def2-TZVPD single points by PySCF 2.15.1, in SMD water unless another continuum is named, on B3LYP-D4's structures, which a learned potential proposed, and with B3LYP-D4's vibrations. Any CCSD(T) is Psi4 1.11's DLPNO, with MP2's correction to the basis limit and ωB97M-V's solvation. The separate reactants are the cluster alone, and the etchant with its waters, each at 1 mol/L but for water, which is pure. Every method's barrier is along the path whose top is the lowest found by ωB97M-V, though it may start from a minimum beside that path, and every method's highest free energy is on that same path, which needn't be the lowest by the other methods. These calculations missed their check against measurements. ωB97M-V's barriers are 13 kJ/mol (17%) off on average for molecules in water, and order 49 of 53 clearly different pairs rightly, but its differences are about as far off as the measured ones are large. Against films' etch rates it's 27 kJ/mol (30%) off for Si, Ge and their compounds, and 44 (54%) too low for metals' oxides. It orders only 24 of 35 clear pairs of films rightly, and wrongly makes nitride faster than silica in dilute HF, and Ge slower than Si in H₂O₂.", {"for": ["OH⁻", "H₃O⁺ (hydrolysis)", "water, helped by H₃PO₄"], "about": "Water's own path also runs in such a bath, so a barrier above water's doesn't mean that this etchant slows the step."}, {"for": ["H₃O⁺ (hydrolysis)"], "about": "H₃O⁺ has to stay beside the bond, and one of its own few waters attacks, so its barrier is probably higher than in a bath. "}, {"for": ["HF with H₃O⁺"], "about": "The etchant's parts start together, and the cost of bringing them together from a dilute bath is left out."}], "members": [{"member": "water", "ωB97M-V": 52.9, "PBE0-D3(BJ)": 46.6, "r²SCAN-D4": 39.2, "LC-ωPBE-D3(BJ)": 49.0, "ωB97M-V in C-PCM": 65.6}, {"member": "OH⁻", "ωB97M-V": 43.5, "PBE0-D3(BJ)": 44.9, "r²SCAN-D4": 40.2, "LC-ωPBE-D3(BJ)": 47.1, "ωB97M-V in C-PCM": 48.6}, {"member": "H₃O⁺ (hydrolysis)", "PBE0-D3(BJ)": 64.0, "r²SCAN-D4": 62.0, "LC-ωPBE-D3(BJ)": 65.4, "ωB97M-V in C-PCM": 72.6}, {"member": "HF", "ωB97M-V": 38.7, "PBE0-D3(BJ)": 39.1, "r²SCAN-D4": 35.1, "LC-ωPBE-D3(BJ)": 39.9, "ωB97M-V in C-PCM": 42.9}, {"member": "F⁻", "ωB97M-V": 38.7, "PBE0-D3(BJ)": 39.8, "r²SCAN-D4": 36.1, "LC-ωPBE-D3(BJ)": 40.6, "ωB97M-V in C-PCM": 42.5}, {"member": "HF₂⁻", "ωB97M-V": 42.3, "PBE0-D3(BJ)": 39.5, "r²SCAN-D4": 36.2, "LC-ωPBE-D3(BJ)": 44.0, "ωB97M-V in C-PCM": 41.6}, {"member": "HF with H₃O⁺", "ωB97M-V": 45.3, "PBE0-D3(BJ)": 45.4, "r²SCAN-D4": 41.4, "LC-ωPBE-D3(BJ)": 46.2, "ωB97M-V in C-PCM": 59.7}, {"member": "H₃PO₄", "ωB97M-V": 44.5, "PBE0-D3(BJ)": 37.9, "r²SCAN-D4": 33.1, "LC-ωPBE-D3(BJ)": 37.2, "ωB97M-V in C-PCM": 49.3}, {"member": "water, helped by H₃PO₄", "ωB97M-V": 55.3, "ωB97M-V in C-PCM": 63.2}]}, {"quantity": "the free energy of the whole reaction with the neutral reagent, between separate molecules with no explicit water at 25 °C, in kJ/mol", "methods_and_checks": ["Each cluster is a free molecule, whose name gives the bond that breaks after a dash, or as atoms 1 and 2 of its SMILES, and one step's rate isn't a film's etch rate. The functionals' values are def2-TZVPD single points by PySCF 2.15.1, in SMD water unless another continuum is named, on B3LYP-D4's structures, which a learned potential proposed, and with B3LYP-D4's vibrations. Any CCSD(T) is Psi4 1.11's DLPNO, with MP2's correction to the basis limit and ωB97M-V's solvation. The separate reactants are the cluster alone, and the etchant with its waters, each at 1 mol/L but for water, which is pure.", "Against eight measured equilibria, ωB97M-V's net reactions are 28 kJ/mol (109%) too favourable for the four in which HF replaces a borate's OH, and 6 (47%) off on average for the rest.", {"for": ["HF"], "about": "Against the NBS tables (Wagman et al., J. Phys. Chem. Ref. Data 11, Suppl. 2, 1982), ωB97M-V in SMD hydrates a lone HF 14 kJ/mol (43%) too weakly, and a water 4 kJ/mol (16%) too strongly, which by itself makes the side with HF too high."}], "members": [{"member": "water", "ωB97M-V": -52.2, "PBE0-D3(BJ)": -56.9, "r²SCAN-D4": -60.0, "LC-ωPBE-D3(BJ)": -52.0, "CCSD(T)": -54.7}, {"member": "HF", "ωB97M-V": -80.1, "PBE0-D3(BJ)": -82.6, "r²SCAN-D4": -89.8, "LC-ωPBE-D3(BJ)": -77.7, "CCSD(T)": -83.3, "ωB97M-V in C-PCM": -78.9}, {"member": "H₃PO₄", "ωB97M-V": -50.8, "PBE0-D3(BJ)": -58.3, "r²SCAN-D4": -59.9, "LC-ωPBE-D3(BJ)": -53.7, "ωB97M-V in C-PCM": -53.1}]}]}